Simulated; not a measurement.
{"material": "amorphous C₄₄Si₃₆H₂₀ at 2.317 g/cm³", "family": "covalent amorphous films", "design": {"base": "C", "second": "Si", "second_percent": 36, "third": "H", "third_percent": 20, "fourth": null, "fourth_percent": 0, "packing": 94}, "nominal_atomic_percent": {"C": 44.0, "H": 20.0, "Si": 36.0}, "method": "One cell of this glass, which learned potentials quenched from the melt and DFT then relaxed. One cell's values scatter about the glass's. Springs hindered gas molecules from forming while it was hot, and where there is Si they also hinder any O from bonding to C or H. The density is an input. So fast a quench leaves far more dangling bonds than a real film has, and the composition may really crystallise or unmix. VASP then calculated the cells in r²SCAN+rVV10 at one k-point, without spin. A cell counts as relaxed if no force is over 0.15 eV/Å. A learned potential proposes how the ions follow a strain or a field, and directions in which it slides are pinned. That can leave one cell's modulus a fifth too high. The moduli are Voigt's averages, an upper bound. Neighbours are counted within 0.4 Å of the sum of their covalent radii but not across four-membered rings, and their means are over the atoms other than hydrogen. The mean bond length averages each kind of bond's median, and leaves out bonds to hydrogen. The formation energy is from the elements' crystals and molecules, whose runs had their own cutoff and k-meshes, with no correction. The electrons' responses are plain r²SCAN's. The spectrum is of independent electrons on a finer mesh, with the empty bands raised by HSE06's shift. The index is at 633 nm, from ε∞ in a finite field, with that spectrum's dispersion. A defect's absorption can pull a cell's index below √ε∞.", "check_against_measurements": {"summary": "Against measurements on deposited films, at their measured densities, this method's mean error, and its root-mean-square error in a change, were: Young's modulus 15% high and 31% (9 cases, and 4 with no value); index 31% high and 76% (10 cases, and 7 with no value); dielectric constant κ 4% low and 23% (13 cases, and 1 with no value). Over amorphous materials of all sorts, they were 1% high and 2% for 50 bond lengths, and 1% high and 13% for 53 coordination numbers. The index did no better than predicting no change. No formation energy or thermal conductivity was compared.", "properties": {"Young's modulus": {"bar": "missed, with an error in a change of 31%, against a bar of 22% and 143% for predicting no change", "least_change_taken_as_resolved": "37%"}, "dielectric constant κ": {"bar": "missed, with an error in a change of 23%, against a bar of 15% and 40% for predicting no change", "least_change_taken_as_resolved": "27%"}, "mean bond length": {"bar": "missed, with an error in a change of 2.7% among films, against a bar of 2% and 22% for predicting no change", "least_change_taken_as_resolved": "4%"}, "mean coordination number": {"bar": "missed, with an error in a change of 13% (15% among films), against a bar of 10% and 69% for predicting no change", "least_change_taken_as_resolved": "17%"}}, "failed": {"refractive index": "an error in a change of 76%, against a bar of 3.5% and 18% for predicting no change"}}, "atoms_in_the_cell": {"C": 53, "H": 24, "Si": 43}, "density_g_per_cm3": 2.317, "youngs_modulus_gpa": 192.798, "mean_coordination": 3.896, "mean_bond_length_angstrom": 1.89, "formation_energy_ev_per_atom": 0.131, "pressure_gpa": -5.786, "bulk_modulus_gpa": 96.542, "shear_modulus_gpa": 82.593, "hse06_gap_between_levels_at_gamma_ev": 0.112, "failures": ["It gave no response to a field. Its gap in r²SCAN is under 0.25 eV, which is too narrow for a finite field."], "structure_from_the_learned_potential": {"cubic_cell_side_angstrom": 11.022, "positions_angstrom": {"C": [[0.753, 6.976, 7.656], [7.687, 4.506, 5.354], [7.495, 7.406, 4.82], [7.199, 9.874, 10.45], [7.873, 0.921, 1.885], [6.796, 1.649, 7.053], [0.021, 4.613, 5.105], [2.473, 7.058, 5.212], [2.016, 3.239, 2.906], [0.907, 6.178, 2.285], [4.292, 3.038, 5.106], [10.174, 10.45, 4.066], [5.685, 7.699, 1.369], [3.577, 5.273, 8.598], [9.552, 5.566, 7.229], [6.135, 4.711, 0.356], [9.016, 8.154, 8.937], [0.764, 1.123, 8.589], [5.015, 10.587, 1.655], [9.656, 8.137, 5.914], [3.561, 6.577, 0.32], [2.349, 0.88, 0.517], [3.447, 5.983, 3.286], [2.869, 8.879, 2.265], [6.483, 9.475, 7.302], [4.98, 8.912, 4.462], [4.426, 9.658, 9.801], [5.198, 2.546, 2.263], [5.603, 1.661, 10.429], [8.026, 2.466, 1.456], [3.89, 0.217, 6.665], [7.26, 10.779, 4.864], [4.436, 5.12, 2.808], [1.3, 1.846, 5.682], [5.932, 0.557, 4.508], [2.681, 5.762, 4.541], [9.39, 10.736, 7.372], [6.051, 7.068, 9.322], [10.236, 10.485, 10.646], [2.997, 3.546, 0.237], [3.727, 8.232, 7.313], [7.115, 4.171, 4.011], [9.1, 2.174, 4.481], [8.567, 1.59, 9.716], [3.231, 4.417, 7.621], [10.965, 2.359, 0.292], [7.006, 4.012, 8.528], [9.058, 7.276, 4.861], [9.594, 2.811, 7.175], [5.037, 6.075, 6.161], [8.985, 4.61, 10.126], [2.981, 0.371, 3.671], [1.198, 9.793, 6.253]], "H": [[0.198, 6.911, 2.68], [2.398, 8.92, 3.257], [1.575, 9.858, 5.224], [0.445, 5.733, 1.399], [6.759, 7.88, 1.451], [7.331, 9.136, 0.229], [2.669, 3.511, 7.835], [1.095, 2.169, 8.586], [6.275, 4.174, 7.738], [9.437, 7.479, 3.855], [7.144, 7.167, 3.807], [10.212, 9.539, 3.463], [1.079, 6.79, 8.687], [0.005, 0.052, 3.797], [9.194, 7.606, 9.87], [3.247, 1.879, 9.052], [1.4, 5.362, 10.132], [7.363, 6.529, 7.242], [0.385, 9.375, 8.581], [9.773, 5.299, 10.448], [0.836, 4.164, 7.797], [10.524, 9.644, 0.269], [3.359, 9.839, 9.982], [2.025, 10.941, 3.954]], "Si": [[5.932, 0.853, 2.613], [8.241, 3.133, 3.149], [6.681, 9.026, 5.3], [5.155, 5.887, 1.247], [10.742, 2.752, 5.596], [4.162, 7.648, 5.554], [6.871, 2.165, 8.955], [8.486, 0.139, 10.965], [8.666, 0.459, 3.767], [4.274, 10.637, 4.832], [3.13, 10.789, 1.842], [1.904, 8.056, 6.713], [2.545, 2.123, 4.362], [8.103, 2.757, 6.069], [7.568, 10.941, 6.795], [9.359, 5.424, 5.395], [0.605, 0.823, 10.509], [4.782, 8.89, 2.513], [3.812, 4.694, 5.85], [1.242, 4.855, 3.669], [9.257, 2.892, 10.983], [8.903, 4.248, 8.27], [4.607, 9.779, 7.801], [2.59, 7.072, 1.873], [10.01, 9.712, 8.917], [5.405, 3.716, 3.694], [4.849, 7.852, 10.621], [6.263, 2.962, 0.789], [4.679, 6.688, 7.962], [3.641, 1.965, 10.468], [0.341, 5.262, 6.957], [7.182, 8.612, 8.883], [9.883, 1.336, 8.204], [3.634, 3.534, 1.957], [5.57, 10.746, 10.85], [6.825, 6.056, 5.961], [9.883, 7.311, 7.53], [1.779, 0.517, 6.887], [1.502, 2.576, 1.105], [7.0, 5.252, 9.922], [2.865, 5.179, 10.348], [5.2, 1.592, 6.02], [10.348, 9.829, 5.879]]}}, "structure_relaxed_by_dft": {"cubic_cell_side_angstrom": 11.022, "positions_angstrom": {"C": [[0.729, 6.986, 7.695], [7.696, 4.512, 5.34], [7.498, 7.413, 4.858], [7.191, 9.885, 10.437], [7.882, 0.908, 1.874], [6.794, 1.658, 7.058], [0.047, 4.616, 5.102], [2.459, 7.054, 5.253], [2.023, 3.234, 2.894], [0.907, 6.157, 2.261], [4.295, 3.045, 5.092], [10.186, 10.445, 4.079], [5.683, 7.688, 1.368], [3.58, 5.271, 8.603], [9.554, 5.558, 7.223], [6.118, 4.701, 0.343], [8.988, 8.156, 8.945], [0.776, 1.125, 8.587], [5.015, 10.582, 1.656], [9.685, 8.141, 5.945], [3.555, 6.581, 0.306], [2.333, 0.885, 0.523], [3.447, 5.989, 3.273], [2.87, 8.875, 2.276], [6.473, 9.481, 7.295], [4.963, 8.906, 4.461], [4.425, 9.669, 9.795], [5.19, 2.533, 2.254], [5.604, 1.658, 10.429], [8.032, 2.464, 1.446], [3.879, 0.217, 6.664], [7.265, 10.788, 4.859], [4.395, 5.086, 2.775], [1.319, 1.847, 5.678], [5.924, 0.566, 4.511], [2.718, 5.791, 4.532], [9.386, 10.727, 7.365], [6.05, 7.065, 9.324], [10.242, 10.493, 10.645], [2.992, 3.54, 0.209], [3.717, 8.231, 7.33], [7.127, 4.161, 3.993], [9.119, 2.173, 4.487], [8.57, 1.584, 9.703], [3.221, 4.407, 7.621], [10.962, 2.371, 0.273], [6.997, 4.013, 8.526], [9.08, 7.314, 4.872], [9.606, 2.815, 7.171], [5.031, 6.092, 6.174], [8.962, 4.632, 10.118], [2.975, 0.381, 3.671], [1.222, 9.786, 6.267]], "H": [[0.206, 6.906, 2.66], [2.406, 8.912, 3.277], [1.59, 9.844, 5.229], [0.431, 5.728, 1.369], [6.761, 7.874, 1.449], [7.315, 9.143, 0.221], [2.66, 3.499, 7.838], [1.105, 2.178, 8.59], [6.264, 4.14, 7.726], [9.431, 7.605, 3.874], [7.165, 7.183, 3.832], [10.226, 9.517, 3.492], [1.051, 6.784, 8.727], [0.03, 0.033, 3.798], [9.146, 7.621, 9.895], [3.266, 1.806, 9.034], [1.381, 5.367, 10.108], [7.357, 6.481, 7.294], [0.369, 9.359, 8.572], [9.76, 5.307, 10.452], [0.889, 4.173, 7.81], [10.536, 9.632, 0.247], [3.35, 9.849, 9.968], [2.014, 10.951, 3.955]], "Si": [[5.933, 0.849, 2.611], [8.292, 3.149, 3.124], [6.666, 9.042, 5.304], [5.121, 5.894, 1.233], [10.737, 2.759, 5.585], [4.166, 7.666, 5.579], [6.873, 2.16, 8.958], [8.487, 0.135, 10.972], [8.673, 0.459, 3.765], [4.267, 10.637, 4.824], [3.132, 10.798, 1.85], [1.897, 8.053, 6.761], [2.576, 2.134, 4.343], [8.107, 2.751, 6.065], [7.558, 10.953, 6.792], [9.375, 5.427, 5.392], [0.62, 0.81, 10.495], [4.786, 8.887, 2.506], [3.822, 4.692, 5.873], [1.253, 4.839, 3.641], [9.233, 2.891, 10.953], [8.897, 4.241, 8.253], [4.603, 9.791, 7.804], [2.586, 7.073, 1.862], [9.994, 9.709, 8.919], [5.403, 3.704, 3.675], [4.849, 7.863, 10.617], [6.253, 2.937, 0.787], [4.669, 6.685, 7.984], [3.643, 1.948, 10.455], [0.355, 5.258, 6.974], [7.16, 8.627, 8.887], [9.881, 1.335, 8.199], [3.639, 3.534, 1.933], [5.564, 10.751, 10.857], [6.83, 6.053, 5.992], [9.879, 7.283, 7.594], [1.822, 0.523, 6.902], [1.509, 2.568, 1.112], [7.005, 5.274, 9.903], [2.852, 5.176, 10.332], [5.205, 1.599, 6.018], [10.374, 9.867, 5.893]]}}, "run_times": ["melt and quenches on learned NEPs in LAMMPS, and an anneal on PET-MAD-S 1.6, 6 runs (113 to 120 atoms): 4,534 to 6,328 s each on 4 vCPUs (AMD EPYC).", "r²SCAN+rVV10 relaxation in VASP, 6 runs (113 to 120 atoms): 356 to 915 s each on 16 vCPUs (AMD EPYC, Intel Xeon).", "r²SCAN response to a field in VASP, with no result, 3 runs: 85 to 101 s each on 16 vCPUs (AMD EPYC, Intel Xeon).", "r²SCAN+rVV10 elastic constants in VASP, 6 runs (113 to 120 atoms): 791 to 1,585 s each on 16 vCPUs (AMD EPYC, Intel Xeon).", "HSE06 levels in VASP, 4 runs (119 to 120 atoms): 122 to 997 s each on 16 vCPUs (AMD EPYC).", "r²SCAN optical spectrum in VASP, 4 runs (119 to 120 atoms): 503 to 1,990 s each on 16 vCPUs (AMD EPYC, Intel Xeon).", "r²SCAN response to a field in VASP (119 atoms): 1,242 s on 16 vCPUs (AMD EPYC).", "r²SCAN+rVV10 force constants in VASP (119 atoms): 1,493 s on 16 vCPUs (AMD EPYC)."]}